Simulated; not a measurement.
{"material": "amorphous SiO₂/largely crystalline HfO₂ with an oxide layer of Sn, at 10.9×10¹⁴ cations/cm²", "family": "thinner and thicker dipole layers between amorphous silica and largely crystalline hafnia", "design": {"dopant": "Sn", "codopant": null, "share": 50, "cations": 12}, "added_cations_1e14_per_cm2": {"Sn": 10.88}, "method": "Learned potentials made this structure. NEP89 quenched the two films, and PET-MAD relaxed them, and then, with every mass set to 25 u, melted the middle of the stack at 5000 K, held it at 3200 K for 4.5 ps, cooled it to 1400 K in 9 ps and then to 100 K, and relaxed it. r²SCAN in our DFT code at 500 eV (PAW, Γ point, dipole correction) then relaxed it for up to 12 steps, towards 0.12 eV/Å. Atoms tagged 0 stayed where the potentials put them, and those tagged 2 moved as one body. The undoped stacks' and crystalline oxides' values were calculated beforehand in our DFT code, with the same PAW files. A threshold shift is the vacuum step of a blank, which is the same stack with a layer of HfO₂, less this stack's. The blank's layer has as many cations as this one. What HSE06 adds to the blank is taken from a blank with eight. No cell was tested for whether bonds still join the silica to the hafnia.", "check_against_measurements": {"summary": "At these doses this method failed its check, on La, Al and Y. With 4 cations their shifts from the blank were 0.165 V off (root mean square), where predicting no shift gives 0.166, and with 12 they were 0.37 V off, against 0.29. From the stack with no layer, which wasn't the check's zero, they were 0.05 and 0.20 V off. At both doses the three came out in the measured order, and differences between them were 0.04 and 0.31 V off, against 0.26 and 0.47 for predicting none. The measured values were interpolated or scaled from other doses. The other elements, and the gap, thickness and energy, are unchecked.", "properties": {}}, "limits": "There is no silicon channel, gate metal or fixed charge, and the layer was put at the interface by hand. The potentials have no explicit long-range electrostatics. PET-MAD's energies favour large dipoles more than r²SCAN's do, so it probably exaggerates differences between layers. The slab's free faces can set its gap. The melt's height is fixed by an assumed volume for each oxide, which the added thickness mostly repeats.", "zero_of_the_shifts": "The blank only adds HfO₂ to HfO₂, which should shift nothing, yet its vacuum step lies 0.41 ± 0.05 V from that of the stack with no layer, for an unknown cause. So the zero of these shifts is unsure by about that much, and those from the blank were mostly more negative than the measured ones.", "cells": 122, "threshold_shift_V": {"mean": 0.073, "standard_error": 0.07}, "added_thickness_angstrom": {"mean": 4.098, "standard_error": 0.022}, "slab_gap_r2SCAN_plus_HSE06_opening_eV": {"mean": 3.302, "standard_error": 0.049}, "energy_per_cation_from_crystalline_oxide_eV": {"mean": 0.719, "standard_error": 0.02}, "single_cells_shifts_V": [-0.47, 0.61, -1.38, 1.67, -0.11, 0.63, 0.6, 0.21, 1.46, 0.73, -0.56, 0.78, -0.41, -0.88, 0.63, 0.6, 0.32, 0.45, 0.73, 0.66, 0.92, 0.14, -0.9, -0.04, -1.02, 0.11, -0.69, -0.46, -1.04, -0.51, 0.81, 0.46, -0.19, -0.4, -0.66, 0.55, 1.31, 0.61, 0.8, -0.4, 0.33, 0.06, 0.58, -0.2, 0.56, 0.15, -0.78, -0.64, 0.1, -0.7, -0.57, 0.05, -0.48, 0.33, 0.98, 0.12, -0.05, 0.29, 0.79, 0.41, -0.52, -0.56, 0.67, -0.83, 0.76, 0.04, -0.36, -0.21, 0.05, 0.98, 0.39, 1.34, 0.37, -0.8, 0.84, 0.4, 1.89, 0.99, -0.92, 0.7, 1.3, 0.48, 0.15, 1.06, 0.76, 0.41, 0.06, -0.69, 0.66, -1.16, -0.72, -0.9, -0.94, 1.58, -1.07, -0.22, -0.88, -1.06, 0.85, 0.67, 0.56, 2.11, -1.44, 0.35, 0.43, 0.18, -0.17, -1.22, -0.64, -0.26, 0.06, -0.43, -2.05, 0.46, 0.5, 0.51, 0.23, 0.0, -0.44, -0.78, -0.36, -1.3], "report": "Means over 122 cells, each ± its standard error. Learned potentials melted, quenched and relaxed them, and r²SCAN relaxed their middles further.\nLeft out: 4 because the gap was under 0.2 eV; 2 because an atom of the melt reached an outer face.\nThreshold shift from the blank: +0.07 ± 0.07 V. Single cells scatter by 0.77 V, with quartiles of −0.52, +0.13 and +0.61 V.\nThat is a dipole of +0.02 ± 0.02 D for each added cation, counted positive where the hafnia's side is positive.\nFrom the stack with no layer, the shift would be +0.47 ± 0.07 V. At this dose that zero came nearer the measurements, on the three elements that were compared.\nFormal ionic charges on the same atoms, with no electronic screening, would give −0.91 ± 0.39 V from the blank.\nIn 4 of the cells, HSE06 at fixed atoms moves the shift by −0.06 ± 0.02 V. That isn't included.\nNo measured shift was compared for Sn.\nSn: effective coordination number 5.0, with Sn–O bonds of 2.03 Å. Of its oxygens, 31% also bind Si and 51% Hf. Its depths have a standard deviation of 2.3 Å.\nAgainst the stack with no layer, Si–O–Si bridges change by −2.5 ± 0.2 a cell, and oxygens on just one Si by +5.1 ± 0.4. Against the blank, whose HfO₂ itself opens about two bridges, they change by −0.1 ± 0.2 and +0.3 ± 0.4.\nCells with an O–O bond: 4.\nThickness added to the stack with no layer: +4.10 ± 0.02 Å. The melt was held 4.18 Å taller, by an assumed 38.4 Å³ for each added cation with its oxygen, so this thickness mostly repeats an input.\nGap of the whole slab: 3.30 ± 0.05 eV, against 5.09 in the blank. It is r²SCAN's mean of 2.28 eV, plus the 1.02 eV that HSE06 adds in 4 of the cells.\nIn r²SCAN the highest filled state lies 95% on O, with 25% in the two unmelted outer layers. In r²SCAN the lowest empty state lies 59% on O, 36% on Sn, with 1% in the two unmelted outer layers. A state's shares are as our DFT code divides it among the atoms, and another division would give other shares.\nEnergy to take in a cation from SnO₂ (space group 136, relaxed in r²SCAN in VASP): +0.72 ± 0.02 eV. It includes what the fast quench leaves in the glass.\nThe blank's layer has as many cations as this one. What HSE06 adds to the blank is taken from a blank with eight. No cell was tested for whether bonds still join the silica to the hafnia.\nr²SCAN's root mean square force on the melted atoms was 0.22 eV/Å before it relaxed them. The largest force left in a cell has a median of 0.11 eV/Å, and is at most 2.98.", "run_times": ["melt and quench of 2 cells with the learned potential PET-MAD, 64 runs (180 atoms): 2,368 to 6,278 s each on 4 vCPUs (AMD EPYC, Intel Xeon).", "r²SCAN relaxation in our DFT code, 126 runs (180 atoms): 95 to 953 s each on 16 vCPUs (AMD EPYC, Intel Xeon).", "HSE06 single point in our DFT code, 4 runs (180 atoms): 495 to 912 s each on 16 vCPUs (AMD EPYC, Intel Xeon)."]}